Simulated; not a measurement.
{"what": "the N 1s XPS line, atom by atom", "series": ["the N 1s line in this stack, by the atom's bonds and depth, with typical atoms of the commonest and the most unlike bondings"], "stack": "monoclinic ZrO₂(010) between TiN(001) electrodes with 5.5 more O per nm²", "model": "The clean cell has 300 atoms and an area of 108 Å², with sides of 10.7 and 10.8 Å. It repeats the electrode and the oxide with no vacuum, so it's a shorted capacitor with two interfaces, whose outer planes of metal are 22.0 Å apart. The electrode is 5 atomic planes of rock-salt TiN(001). It's strained by +3.3% and −2.3% in the plane, to fit the oxide, which has r²SCAN's lattice. The oxide has 6 O atoms beyond its formula for each interface. From interface 1 to 2, its planes of 8 cations have 14, 16, 16, 16, 16, 16, 16 and 14 O atoms before, between and after them. The learned potential PET-MAD annealed its faces from 2200 K, with springs that kept the electrode whole and the layers from mixing. r²SCAN took the lowest of 3 such stacks, tried 14 local disturbances on it (none of the last round lowered it by over 0.06 eV), and relaxed its atoms and period. It is one model, and a real interface has many structures.", "method": "XPS binding energies by ΔSCF in VASP 6.6.1, with plane waves to 420 eV and PAW potentials, in the meta-GGA r²SCAN, the meta-GGA LAK and the GGA PBEsol, each self-consistent. A binding energy is the total energy with one core electron taken from one atom, less the ground state's, with the atoms held. The valence electrons relax about the hole. The hole is spherical and has no spin, and the other core electrons are frozen, so there are no multiplets, spin–orbit splittings, satellites or widths. The structures were relaxed beforehand in our DFT code's r²SCAN. The runs have the one k-point (¼, ¼, 0), 0.2 eV of Gaussian smearing and no spin. The electron goes to the Fermi level, so the cell stays neutral. The hole's periodic images are removed by this study's own model of a Gaussian charge between grounded plates, with the oxide's calculated optical permittivity. The metal's electrons screen the hole, partly on its own atom, whose gain is counted in the bands within about 1 eV of the Fermi level. Holes are made only in the metal and within about 5.5 Å of it, since in so small a cell a further one and its images can pull the oxide's conduction band down to the Fermi level. The PAW files are N, O, Ti_sv and Zr_sv. Where mixing didn't settle, a run went on by direct minimisation, and any error from FEXCP is that first try's.", "known_errors": "Against measurements, this study's HSE06 values (r²SCAN's at metals) were off on average by 0.32 eV (28.4%) in 55 shifts of atoms at interfaces or defects (with the right sign in 50 of the 51 of 0.3 eV or more), 0.33 eV (12.1%) in 16 shifts between layers (with the right sign in 16 of the 16 of 0.3 eV or more) and 0.42 eV (42% of a typical shift of 1 eV) in 38 lines counted from another element's or from a metal's Fermi level. Our marks are 25% with nine right signs in ten for each of the first two groups, and 0.5 eV for the third. By those, the first misses. Without GeO₂'s values, whose miss led us to change Ge's PAW file, the first group was 0.29 eV (26.6%) off, and the first misses. 49 more measured values have no calculated one. A measured peak's assignment to a bonding is itself often inferred, and some were measured on another shell, as Ga's and Ge's 3d. As a test of the frozen core, HSE06's shifts between gas molecules were set against all-electron ΔSCF in PySCF: N 1s was, on average over 5 shifts, 0.07 eV (2%) off. The oxide's binding energies include this model's interface dipole, and are probably too high: against 18 measurements, such stacks' barriers for electrons in our DFT code's HSE06 were 0.8 eV off on average (25%) with oxidised interfaces and 1.3 eV (42%) with stoichiometric ones, mostly too low. In r²SCAN, in two stacks on Ru, a 4 × 4 mesh of k-points lowered the metal's line by 0.12 to 0.13 eV, which can be most of a metal atom's shift, and six of the oxide's by up to 0.06 eV (6% of a shift of 1 eV). In four stacks, twice the area moved eight of the oxide's lines by −0.07 to +0.12 eV. It raised most those whose hole draws part of an electron into the oxide, as happens where the barrier is low. ", "conventions": "A shift is positive where the binding energy is higher, and counts from a layer's mean line in the clean stack: N 1s from that of the electrode. A mean line is that of the layer's regular inner atoms, with their mean initial state and the mean screening of up to three of them. In the oxide they are those 3 to 5.5 Å from the metal, which screens them more than it would a thick film, and so unevenly that this zero is uncertain by a few tenths of an eV. A shift's initial-state part is that of the core's Kohn–Sham level in the ground state, and its final-state part is the rest, which comes from how the hole is screened. Each binding energy is calculated as a difference from the same line in a gas, and put on an absolute scale by the measured N 1s at 405.56 eV in NH₃ (as given in Huang, J. Chem. Theory Comput., 20, 7990, 2024). A shift uses no measured value. Bader charges are our DFT code's, in r²SCAN, without the hole. Atoms keep their numbers in the clean stack. A depth counts from the plane that divides two layers, which an interface's own atoms can lie on either side of.", "mean_lines": [{"line": "N 1s", "layer": "electrode", "inner_atoms": 12, "of_which_a_hole_counts_in_the_mean": 1, "shift_eV": "the zero", "N 1s binding energy from the Fermi level, eV": {"r²SCAN": 397.18, "LAK": 397.12, "PBEsol": 397.4}, "standard_deviation_of_their_initial_state_shifts_in_PBEsol_eV": 0.03}], "atoms_with_a_hole": [{"atom": "N99", "place": "in the electrode's outer plane at interface 1", "bonds_angstrom": {"Ti103": 2.008, "Ti84": 2.036, "Ti110": 2.121, "Ti120": 2.233, "Ti111": 2.238}, "bader_charge": -1.63, "N 1s shift, eV": {"r²SCAN": -0.76, "LAK": -0.78, "PBEsol": -0.73}, "parts_of_PBEsol's_shift_eV": {"initial_state": -0.7, "final_state": -0.03}, "N 1s binding energy from the Fermi level, eV": {"r²SCAN": 396.42, "LAK": 396.34, "PBEsol": 396.67}}, {"atom": "N34", "place": "2.2 Å into the electrode from the electrode's outer plane at interface 2", "bonds_angstrom": {"Ti28": 2.072, "Ti39": 2.091, "Ti46": 2.105, "Ti47": 2.109, "Ti66": 2.132}, "bader_charge": -1.74, "N 1s shift, eV": {"r²SCAN": -0.37, "LAK": -0.39, "PBEsol": -0.35}, "parts_of_PBEsol's_shift_eV": {"initial_state": -0.27, "final_state": -0.08}, "N 1s binding energy from the Fermi level, eV": {"r²SCAN": 396.81, "LAK": 396.73, "PBEsol": 397.05}}, {"atom": "N54", "place": "4.3 Å into the electrode from the electrode's outer plane at interface 2", "bonds_angstrom": {"Ti70": 2.089, "Ti39": 2.105, "Ti65": 2.105, "Ti87": 2.119, "Ti66": 2.15, "Ti57": 2.155}, "bader_charge": -1.85, "N 1s shift, eV": {"r²SCAN": 0.0, "LAK": 0.0, "PBEsol": 0.0}, "parts_of_PBEsol's_shift_eV": {"initial_state": 0.0, "final_state": 0.0}, "N 1s binding energy from the Fermi level, eV": {"r²SCAN": 397.18, "LAK": 397.12, "PBEsol": 397.4}}], "agreement_of_the_functionals_on_those_shifts": {"margin": 0.1, "all methods": {"on_each_atom's_sign": {"agree": 2, "disagree": 0, "too_close_to_tell": 1}, "on_each_pair's_order": {"agree": 3, "disagree": 0}}, "LAK against r²SCAN": {"on_each_atom's_sign": {"agree": 2, "disagree": 0, "too_close_to_tell": 1}, "on_each_pair's_order": {"agree": 3, "disagree": 0}, "mean_difference": -0.0133, "mean_absolute_difference_as_percent_of_the_mean_size": 3.5, "mean_absolute_difference_in_changes_between_atoms_as_percent_of_their_mean_size": 2.6}, "PBEsol against r²SCAN": {"on_each_atom's_sign": {"agree": 2, "disagree": 0, "too_close_to_tell": 1}, "on_each_pair's_order": {"agree": 3, "disagree": 0}, "mean_difference": 0.0167, "mean_absolute_difference_as_percent_of_the_mean_size": 4.4, "mean_absolute_difference_in_changes_between_atoms_as_percent_of_their_mean_size": 3.9}}, "PBEsol's initial-state shifts of all the N atoms, with no hole": [{"layer": "electrode", "bonded_to": "five Ti", "atoms": 26, "mean_eV": -0.66, "range_eV": [-0.83, -0.27]}, {"layer": "electrode", "bonded_to": "six Ti", "atoms": 34, "mean_eV": -0.11, "range_eV": [-0.34, 0.03]}], "median minutes for one hole on 32 CPUs, with each functional starting from the last one's orbitals": {"PBEsol": 13.4, "r²SCAN": 8.7, "LAK": 8.4}, "run_times": ["single points of the ground state in VASP, in PBEsol, then r²SCAN, then LAK (300 atoms): 2,150 s on 32 vCPUs (AMD EPYC).", "single points with a core hole in VASP, in PBEsol, then r²SCAN, then LAK, 3 runs (300 atoms): 1,608 to 2,098 s each on 32 vCPUs (AMD EPYC)."]}